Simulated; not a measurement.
{"formula": "Au5Sn2Sb2", "space_group": "C2/m", "property": "Mössbauer parameters", "of": {"nucleus": "197Au"}, "method": {"name": "r²SCAN+rVV10", "program": "dft", "known_error": "Those of linear gold(I) were 11 to 38% too small, and those of square-planar gold(III) up to 1.9 mm/s off, most of all where the measured one is near zero."}, "notes": ["Spin–orbit coupling is left out, which can move the gradients at and beside Au, Sn and Sb. In our tests it moved some heavy elements' by next to nothing, and Bi's in Bi₂Se₃ by over half.", "The line was fitted to shifts from −1.47 to +2.45 mm/s, so one outside that range may be further off."], "values": {"sites": {"Au1": {"isomer_shift_mm_per_s": null, "quadrupole_splitting_mm_per_s": 2.42, "Vzz_1e21_V_per_m2": 22.4, "asymmetry": 0.34, "Vzz_axis": "at 89° to its shortest bond (to Au)"}, "Au2": {"isomer_shift_mm_per_s": null, "quadrupole_splitting_mm_per_s": -1.03, "Vzz_1e21_V_per_m2": -9.68, "asymmetry": 0.12, "Vzz_axis": "at 64° to its shortest bond (to Sn)"}, "Au3": {"isomer_shift_mm_per_s": null, "quadrupole_splitting_mm_per_s": 1.07, "Vzz_1e21_V_per_m2": 9.95, "asymmetry": 0.25, "Vzz_axis": "towards a neighbouring Sb"}}}, "structure": {"cell": {"a": 14.663, "b": 4.444, "c": 8.874, "beta": 132.75}, "sites": [["Au", "2a", 0, 0, 0], ["Au", "4i", 0.1354, 0, 0.5381], ["Au", "4i", 0.364, 0, 0.9653], ["Sn", "4i", 0.3715, 0, 0.6537], ["Sb", "4i", 0.1161, 0, 0.8282]], "relaxed_in": "r²SCAN+rVV10", "starting_structure": "a calculated one from the Alexandria database"}, "ground_state": {"method": "r²SCAN+rVV10", "program": "dft", "energy_above_hull_meV_per_atom": 116, "magnetic_order": "none"}, "notes_on_the_results": {"notes": ["The parameters are for atoms at rest. Velocities are for the γ ray of 77.3 keV. The splitting has the sign of eQVzz, for the ground level's tabulated quadrupole moment Q of +547 mb (Stone, IAEA, INDC(NDS)-0833, 2021). A site's number counts its element's sites in the structure's order.", "At Au1 the isomer shift comes out as +1.17 mm/s.", "At Au2 the isomer shift comes out as +3.17 mm/s.", "At Au3 the isomer shift comes out as +1.98 mm/s.", "By Löwdin's projections in the DFT code, Au1's d orbitals hold 9.73 electrons, and dxy + dx²−y² − (dxz + dyz)/2 − dz² is −0.03, with z along the axis of Vzz; Au2's d orbitals hold 9.65 electrons, and dxy + dx²−y² − (dxz + dyz)/2 − dz² is +0.03, with z along the axis of Vzz; Au3's d orbitals hold 9.64 electrons, and dxy + dx²−y² − (dxz + dyz)/2 − dz² is +0.01, with z along the axis of Vzz. These counts move charge from anions to cations, so they compare only between sites with like neighbours, and to about 0.03 electron. A positive imbalance makes Vzz more positive, but uneven p orbitals, which aren't counted, often outweigh it.", "The isomer shift is against a source in Pt, from the density at the nucleus by a straight line that is fitted to the measured shifts of 12 sites. It misses those by nearly a fifth of their range, so the shift isn't given as a value."]}, "run_times": {"this_property": ["r²SCAN+rVV10 single point with electric field gradients (9 atoms, 2,304 k-points): 89 s on 16 vCPUs (Intel Xeon).", "r²SCAN+rVV10 single point with electric field gradients on a coarser k-mesh as a check (9 atoms, 980 k-points): 1.7 min on 4 vCPUs (Intel Xeon).", "r²SCAN+rVV10 single point (9 atoms, 432 k-points): 20 s on 16 vCPUs (AMD EPYC).", "Together these used 36 vCPU-minutes."]}}